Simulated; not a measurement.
{"formula": "K2Ca(CO3)2", "space_group": "R-3m", "property": "relaxed structure and ground state", "method": {"name": "PBE0", "program": "dft", "in_general": "The crystal is relaxed with density functional theory in a plane-wave PAW code, using PBE0, a hybrid functional with a quarter of exact exchange, with spin. DFT starts from a learned potential's guess (PET-MAD or PET-OMat) where that lies near the starting structure, and from the starting structure too where the guess goes far. A few collinear magnetic orders are tried wherever a moment survives, and the relaxation keeps the starting symmetry unless such an order lowers it. All this is at 0 K, for perfectly ordered crystals, without zero-point energy, spin–orbit coupling, a Hubbard U or long-range dispersion forces. Here r²SCAN relaxes each crystal first and searches its magnetic orders. PBE0 then relaxes it again on a coarser k-mesh, and its energy is corrected to the usual mesh by the change that r²SCAN shows between the two. In HSE06, where we tested it, that leaves an error of about 2 meV per atom in an insulator, and up to 20 in a metal. Where both functionals give a crystal no moments and a gap of over 0.15 eV, and r²SCAN shows that the coarser mesh displaces its structure, that is corrected in the same way."}, "values": {"volume_Å3_per_atom": 14.01, "density_g_per_cm3": 2.57, "formation_energy_eV_per_atom": -2.09, "band_gap_eV": 6.95, "least_direct_gap_eV": 6.95, "magnetic_order": "none"}, "structure": {"cell": {"a": 5.38, "c": 18.441}, "sites": [["K", "6c", 0, 0, 0.209], ["Ca", "3a", 0, 0, 0], ["C", "6c", 0, 0, 0.4114], ["O", "18h", 0.1376, 0.8624, 0.5882]], "relaxed_in": "PBE0", "starting_structure": "a measured one from the Crystallography Open Database", "before_relaxation": {"space_group": "R-3m", "cell": {"a": 5.382, "c": 18.156}, "sites": [["K", "6c", 0, 0, 0.2093], ["Ca", "3a", 0, 0, 0], ["C", "6c", 0, 0, 0.4117], ["O", "18h", 0.1378, 0.8622, 0.5875]]}}, "measured": ["Measured at an unlisted temperature: a = 5.382 Å and c = 18.156 Å (Effenberger and Langhof, Acta Crystallographica C, 1984; COD 9016684). The relaxed volume is 1.5% larger. In the measured cell, the relaxed fractional coordinates put every atom within 0.02 Å of its measured place."], "notes_on_the_results": {"notes": ["Relaxed K₂Ca(CO₃)₂: space group R-3m, 11 atoms in the primitive cell, 14.01 Å³ per atom, 2.57 g/cm³", "Neighbours: K has 9 O (6 at 2.83 and 3 at 3.02 Å). Ca has 6 O at 2.33 Å [CaO₆ octahedron, angles 85 to 95°]. C has 3 O at 1.28 Å. O has 1 C at 1.28 Å, 1 Ca at 2.33 Å and 3 K (2 at 2.83 and 1 at 3.02 Å). The shortest K–C distance is 3.22 Å, K–K 3.48 Å and K–Ca 3.85 Å.", "Formation energy: −2.090 eV per atom, from bcc K (space group Im-3m), fcc Ca (space group Fm-3m), graphite (space group P6_3/mmc) and O₂ molecules.", "Magnetism: no moments.", "r²SCAN had relaxed the crystal to 13.67 Å³ per atom.", "Band gap (PBE0): 6.95 eV, direct, at Γ. On this structure r²SCAN's gap is 4.99 eV, and direct."]}, "run_times": {"this_calculation": ["r²SCAN single point, 4 runs (11 atoms): from 2 s (25 k-points) to 10 s (108 k-points, spin-polarised) on 4 vCPUs (AMD EPYC), summing to 24 s.", "r²SCAN relaxation (11 atoms, 108 k-points, 6 steps): 10 s on 4 vCPUs (AMD EPYC).", "PBE0 relaxation (11 atoms, 25 k-points, 7 steps): 13 s on 16 vCPUs (AMD EPYC).", "r²SCAN single point with band energies, 2 runs (11 atoms, 108 k-points): 3 s (bands at 13 k-points) and 5 s (bands at 60 k-points) on 4 vCPUs (AMD EPYC).", "PBE0 single point with band energies (11 atoms, 36 k-points, bands at 2 k-points): 7 s on 16 vCPUs (AMD EPYC).", "Together these used 8.1 vCPU-minutes."]}}